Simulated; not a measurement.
{"formula": "CsIrTeO6", "space_group": "Imma", "property": "magnetic ground state among collinear orders", "method": {"name": "r²SCAN", "program": "The DFT code, and the DFT code for spin–orbit coupling, in r²SCAN's locally collinear form", "known_error": "On insulators without a U in our tests, it told rightly whether a magnet has a net moment or is an antiferromagnet in 124 of 135, missed measured ordered moments by 0.4 μB on average, and gave an order to 9 of 22 that really have none. Its competing phases and elements may have used any of our builds. Put on one zero, their energies agreed within 0.13 meV per atom in nine of ten, but about one magnetic run in fifty ended in another state."}, "notes": ["The moments are spins alone, and a site's is that within a sphere whose radius is about 0.4 of its atom's shortest bond. That holds only a third to three quarters of a 4d or 5d ion's spin.", "A label such as O3 counts that element's sites, in the structure's order.", "The values with spin–orbit coupling rest on a further run, with no atom moved and the spins started along c. All the others leave it out.", "The magnetic orders were compared without spin–orbit coupling, which is strong on Ir, and can change which is lowest."], "caution": "Some of these results are doubtful; see the notes after them.", "values": {"magnetic_order": "antiferromagnetic", "kind_of_order_is_decided_in_this_method": true, "net_moment_μB_per_formula_unit": 0.0, "site_moments_μB": {"Ir": [0.67, -0.67], "O3": [0.07, -0.07]}, "with_spin_orbit": {"sizes_of_spin_moments_μB": {"Ir": 0.59}}, "without_it_on_the_same_k_points": {"sizes_of_spin_moments_μB": {"Ir": 0.68}}, "list_of_orders": [{"order": "the ground state's order (spins opposed in all of the Ir–Ir pairs at 3.56 Å, none at 6.25 Å and none at 7.28 Å)", "energy_meV_per_magnetic_atom": -38}, {"order": "spins opposed in all of the Ir–Ir pairs at 3.56 Å, half at 6.25 Å and all at 7.28 Å", "energy_meV_per_magnetic_atom": -31}, {"order": "spins opposed in all of the Ir–Ir pairs at 3.56 Å, all at 6.25 Å and none at 7.28 Å", "energy_meV_per_magnetic_atom": -31}, {"order": "spins opposed in none of the Ir–Ir pairs at 3.56 Å, all at 6.25 Å and none at 7.28 Å (0.5 μB on Ir)", "energy_meV_per_magnetic_atom": -4.7}, {"order": "parallel spins (0.5 μB on Ir)", "energy_meV_per_magnetic_atom": 0}]}, "structure": {"cell": {"a": 7.121, "b": 7.274, "c": 10.141}, "sites": [["Cs", "4e", 0, 0.25, 0.6238], ["Ir", "4c", 0.25, 0.25, 0.25], ["Te", "4a", 0, 0, 0], ["O", "4e", 0, 0.25, 0.3165], ["O", "4e", 0, 0.25, 0.9309], ["O", "16j", 0.1975, 0.0496, 0.1244]], "relaxed_in": "r²SCAN", "starting_structure": "a calculated one from the Alexandria database"}, "ground_state": {"method": "r²SCAN", "program": "The DFT code, and the DFT code for spin–orbit coupling, in r²SCAN's locally collinear form", "energy_above_hull_meV_per_atom": 3}, "notes_on_the_results": {"notes": ["By their coarse meshes of k-points, the list's energies can be several meV off.", "Spins are opposed in all of the Ir–Ir pairs at 3.56 Å. The spins form alternating (100) layers, 3.6 Å apart.", "This is the lowest state found from nine collinear starts. The list's distances and energies, per Ir, are from rougher runs with fewer k-points, on the structure relaxed from parallel spins. With the two compared states relaxed and with the full k-points, this state lies 41 meV per Ir below parallel spins. The list leaves out further states, from −4.5 up.", "Without a U, the gap in r²SCAN of a compound with moments on an open d shell can be several times too narrow.", "By the formula's charges, its Ir has four 5d electrons, and in an octahedron spin–orbit coupling usually leaves such an ion with no moment (J = 0). So the real crystal may well have no moments on Ir, and no order of them. In our tests K₂OsBr₆ and Ba₂YIrO₆ kept their moments even with the coupling, though both are really non-magnetic (Warzanowski et al., doi:10.1103/PhysRevB.108.125120, 2023; and Hammerath et al., arXiv:1707.06027, 2017).", "The two runs' gaps are 0.21 eV with the coupling and 0.19 eV without it. The gap with the coupling is given as it stands, so its difference from the ground state's own gap includes the change of PAW data.", "With spin–orbit coupling, Ir's spin density can point many ways within each atom, and r²SCAN has no unique form for that. The run with it takes the locally collinear form, which follows the spin's direction at each point. The gap and Ir's spin can depend strongly on that choice, and on the code. The projected form, which is the DFT code's default and takes only the spin along one axis, tends to give narrower gaps, and the multicollinear form wider ones. None is known to be the most accurate.", "The integral of the spin density's size, whatever its direction, is 1.32 μB per formula unit with the coupling and 1.44 without it."]}}